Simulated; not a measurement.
{"formula": "SeBrCl3", "space_group": "Cc", "property": "band gap", "method": {"name": "HSE06, without phonons or spin–orbit coupling, but for the values that name the coupling", "program": "dft", "known_error": "In our tests on 150 semiconductors to which it gave 1 to 4 eV, HSE06 missed the measured gap by 0.3 eV on average, and was up to about 1 eV too narrow in ionic ones."}, "notes": ["HSE06's band edges were sought on its k-mesh, at points where the ground state's bands lie at or near their edges, and where its own levels pointed to a narrower gap. So a place that symmetry doesn't fix is usually taken from those bands, and is only rough.", "In our tests on 16 gaps under 4 eV, HSE06 with the coupling was 0.2 eV narrower than measured on average, and it can be 1 eV narrower in an ionic crystal.", "Coordinates of k are in the reciprocal axes of the conventional cell."], "values": {"band_gap_eV": 3.26, "gap_type": "indirect", "valence_top_at": "zone-boundary point k = (0, 1, 0)", "conduction_bottom_at": "near k = (0, 0, 0.44)", "least_direct_gap_eV": 3.33, "least_direct_gap_at": "zone-boundary point k = (0, 1, 0)", "band_gap_with_spin_orbit_eV": 3.2}, "structure": {"cell": {"a": 7.278, "b": 14.588, "c": 6.213, "beta": 124.17}, "sites": [["Se", "4a", 0, 0.0785, 0], ["Br", "4a", 0.2389, 0.1843, 0.99], ["Cl", "4a", 0.2392, 0.0646, 0.4704], ["Cl", "4a", 0.257, 0.4353, 0.0321], ["Cl", "4a", 0.2805, 0.3217, 0.5146]], "relaxed_in": "r²SCAN+rVV10", "starting_structure": "a calculated one from the Alexandria database"}, "ground_state": {"method": "r²SCAN+rVV10", "program": "dft", "energy_above_hull_meV_per_atom": 23, "band_gap_eV": 2.6, "magnetic_order": "none"}, "notes_on_the_results": {"notes": ["The gap with spin–orbit coupling is HSE06's, less the 0.06 eV that the coupling takes from the gap in r²SCAN on this structure."]}, "run_times": {"this_property": ["HSE06 single point with band energies (10 atoms, 40 k-points, bands at 5 k-points): 29 s on 16 vCPUs (Intel Xeon).", "r²SCAN single point, 2 runs (10 atoms): 8 s (40 k-points) and 14 s (144 k-points) on 4 vCPUs (AMD EPYC).", "r²SCAN single point with band energies (10 atoms, 40 k-points, bands at 79 k-points): 15 s on 16 vCPUs (Intel Xeon).", "r²SCAN single point with band energies, 2 runs (10 atoms, 40 k-points): 7 s (bands at 10 k-points) and 7 s (bands at 15 k-points) on 4 vCPUs (AMD EPYC).", "r²SCAN+SOC single point with band energies (10 atoms, 40 k-points, with a search for the band edges over many further k-points): 22 s on 16 vCPUs (AMD EPYC).", "Together these used 20 vCPU-minutes.", "Of these, the runs added for a study of the band edges with spin–orbit coupling (methods run: r²SCAN, r²SCAN+SOC) used 12 vCPU-minutes.", "A calculation may also rest on runs that weren't added for it."]}}